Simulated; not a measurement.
{"formula": "YSF", "space_group": "P4/nmm", "property": "surface energy and band edges", "of": {"face": "(1 0 1)", "termination": "S, with F at 0.48 Å beneath it as cut"}, "method": {"name": "r²SCAN on a slab, with HSE06 for the band edges that are marked so", "program": "dft", "known_error": "In our tests on ten faces, ionisation energies were on average 0.4 eV off in HSE06 and 0.8 in r²SCAN, and up to 1.1 and 1.7 too low (MgO), and seven faces' affinities 0.3 and 0.4 eV off on average, and up to 0.9 and 1.2; the surface energy is untested."}, "notes": ["The band edges are the crystal's own, and leave out the face's states in the gap.", "The cut breaks 13.6 Y–S (2.81 Å) and 6.8 Y–F (2.44 Å) bonds per nm², for the two new faces together.", "The slab is bare and stoichiometric. A learned potential (PET-OMat) chose its cut and starting positions, from which r²SCAN relaxed it, with its middle held. A reconstruction may have been missed.", "The remaining notes are on the crystal's structure and ground state.", "The gap in r²SCAN is typically 20 to 30% too narrow, by our tests."], "caution": "The crystal's structure or ground state is in some doubt; see the notes after the results.", "structure": {"origin_choice": 2, "cell": {"a": 3.777, "c": 6.822}, "sites": [["Y", "2c", 0.25, 0.25, 0.227], ["S", "2c", 0.25, 0.25, 0.6457], ["F", "2a", 0.75, 0.25, 0]], "relaxed_in": "r²SCAN", "starting_structure": "a calculated one from the Materials Project", "slab": {"atoms": 42, "thickness_A": 23.1, "surface_cell": {"a": 3.78, "b": 7.8, "gamma": 90.0}}}, "values": {"surface_energy_J_per_m2": 1.07, "ionisation_energy_eV": 6.46, "electron_affinity_eV": 4.69, "ionisation_energy_hse06_eV": 6.83, "electron_affinity_hse06_eV": 4.55, "gap_at_face_eV": 1.44, "filled_surface_states_above_valence_top_eV": 0.33, "tensile_surface_stress_averaged_over_directions_N_per_m": 2.5, "outer_atoms_move_out_from_slab_middle_A": {"S": 0.01}}, "ground_state": {"method": "r²SCAN", "program": "dft", "energy_above_hull_meV_per_atom": 0, "magnetic_order": "none"}, "notes_on_the_results": {"notes": ["The remaining notes are on the crystal's structure and ground state.", "Only estimates put some other structures of this formula higher, so one may still be lower. They rest partly on a stored DFT result in the DFT code's r²SCAN, and partly on a structure that a learned potential relaxed, and DFT didn't."]}, "run_times": {"this_property": ["The learned potential PET-OMat, first guess at the structure, which DFT may not use (6 atoms): 7 s on 4 vCPUs (Intel Xeon).", "The learned potential PET-OMat, screening and relaxations of candidate slabs, 3 runs (at most 128 atoms): from 40 s (1 face) to 2.3 min (12 faces) on 16 vCPUs, summing to 3.6 min.", "r²SCAN relaxation in a fixed cell, 2 runs (25 k-points, cell with vacuum): 9 s (12 atoms, 4 steps) and 14 s (18 atoms, 2 steps) on 4 vCPUs (AMD EPYC).", "r²SCAN relaxation in a fixed cell, 5 runs (cell with vacuum): from 11 s (36 atoms, 15 k-points, 5 steps) to 82 s (48 atoms, 10 k-points, 10 steps) on 16 vCPUs (AMD EPYC), summing to 2.4 min.", "r²SCAN single point, 10 runs: from 6 s (6 atoms, 144 k-points) to 29 s (24 atoms, 18 k-points, cell with vacuum) on 4 vCPUs (AMD EPYC), summing to 2.0 min.", "r²SCAN single point, 4 runs (cell with vacuum): from 13 s (30 atoms, 18 k-points) to 27 s (48 atoms, 12 k-points) on 16 vCPUs (AMD EPYC), summing to 72 s.", "r²SCAN single point with band energies, 3 runs (cell with vacuum): from 10 s (18 atoms, 36 k-points, bands at 23 k-points) to 47 s (42 atoms, 18 k-points, bands at 26 k-points) on 16 vCPUs (AMD EPYC), summing to 85 s.", "r²SCAN single point with band energies, 2 runs (6 atoms, bands at 1 k-point): 5 s (108 k-points) and 5 s (64 k-points) on 4 vCPUs (AMD EPYC).", "HSE06 single point (6 atoms, 108 k-points): 7 s on 16 vCPUs (AMD EPYC).", "HSE06 single point, 3 runs (cell with vacuum): from 36 s (12 atoms, 16 k-points) to 4.1 min (30 atoms, 8 k-points) on 16 vCPUs (AMD EPYC), summing to 7.7 min.", "Together these used 4.6 vCPU-hours.", "These runs were for 4 cuts of its faces together."]}}